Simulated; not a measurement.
{"formula": "Sc3FeAu2", "space_group": "P4/mmm", "property": "magnetic ordering temperature, exchange couplings and magnons", "method": {"name": "r²SCAN linear response, with a classical Monte Carlo", "program": "The DFT code and UppASD 6.0.2"}, "notes": ["The spins are turned slightly, with all the electrons free to relax, and the energy is mapped on E = −Σ J e·e over pairs of unit vectors, so a positive J favours parallel spins.", "The Curie–Weiss temperature is much rougher than an ordering temperature, and can have the wrong sign where couplings compete.", "A coupling's neighbours are the number of such pairs that an atom of its first site has, on average.", "An element's sites are numbered as they come in the structure.", "The values leave out spin–orbit coupling.", "The remaining notes are on the crystal's structure and ground state.", "r²SCAN puts the magnetic metals Cr, Fe and Co too low in energy beside many of their compounds, so one that has been made can seem unstable, most of all where that element is among its competing phases.", "r²SCAN can give a metal moments that are too large, or that the real one lacks, and can choose the wrong order."], "caution": "Some of these results are doubtful; see the notes after them.", "values": {"neel_temperature_K": 852, "mean_field_temperature_K": 1180, "curie_weiss_temperature_K": 965, "model_keeps_the_order": true, "magnon_bandwidth_meV": 798, "fastest_magnon_speed_km_per_s": 74, "mean_spins_with_what_they_induce_μB": {"Fe": 1.18}, "chief_couplings": [{"pair": "Fe–Fe", "distance_Å": 3.31, "neighbours": 4, "spins": "parallel", "J_meV": 54.9}, {"pair": "Fe–Fe", "distance_Å": 4.68, "neighbours": 4, "spins": "parallel", "J_meV": 5.5}, {"pair": "Fe–Fe", "distance_Å": 6.61, "neighbours": 4, "spins": "parallel", "J_meV": 7.3}, {"pair": "Fe–Fe", "distance_Å": 10.11, "neighbours": 2, "spins": "opposed", "J_meV": -18.5}]}, "structure": {"cell": {"a": 3.306, "c": 10.109}, "sites": [["Sc", "1a", 0, 0, 0], ["Sc", "2g", 0, 0, 0.3469], ["Fe", "1d", 0.5, 0.5, 0.5], ["Au", "2h", 0.5, 0.5, 0.1711]], "relaxed_in": "r²SCAN", "starting_structure": "a calculated one from the Alexandria database"}, "ground_state": {"method": "r²SCAN", "program": "dft", "energy_above_hull_meV_per_atom": 93, "magnetic_order": "antiferromagnetic"}, "notes_on_the_results": {"notes": ["In this calculation it is a metal. The moment on Sc2 (0.50 μB) counts as induced, and not as a spin. Induced moments are by Hirshfeld's partitioning.", "All of one atom's couplings add up to: Fe +305 meV. In such a sum each counts as positive where it favours this order. The model fades them out between 12 and 24 Å, and each sum is of the faded ones, though the chief couplings are given whole. In the model, parallel spins lie 28 meV per spin above this order, with the structure held.", "In the model this order is stable against every small turn, so no spiral, canting or other order lies lower.", "Moments this small change their size as they turn, which the model leaves out, so the temperatures may be wrong by a factor of two or more.", "The magnons are from linear spin-wave theory without anisotropy. The higher magnons would be broadened by the electrons' spin flips. The model holds these small moments at a fixed size, so its magnons may be far off.", "The response is on a k-mesh of 675 points, with a smearing of 0.1 eV.", "A metal's distant couplings converge slowly. In our test on 142 metals of up to 16 atoms, by the force theorem, a k-mesh 1.5 times as fine, with the couplings faded out by 36 Å, changed the mean-field temperature by a median 1%. It changed those stiffnesses and magnon speeds that we would give as values by a median 3%, and one in ten by over 14%, and it reversed the order's stability against small turns in 9 of the metals."]}, "run_times": {"this_property": ["r²SCAN single point (12 atoms, 64 k-points, spin-polarised, light settings): 21 s on 4 vCPUs (Intel Xeon).", "r²SCAN single point with exchange couplings (12 atoms, 675 k-points, spin-polarised): 11 min on 16 vCPUs (Intel Xeon).", "UppASD, classical Heisenberg Monte Carlo temperature scan with the model's ground state and spin waves (2 spins and 532 couplings per cell, supercells of some thousands of spins): 4.7 min on 2 vCPUs (AMD EPYC).", "Together these used 3.0 vCPU-hours."]}}